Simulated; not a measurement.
{"formula": "CsGdTe3O8", "space_group": "R-3", "property": "relaxed structure and formation energy", "method": {"name": "r²SCAN", "program": "our DFT code", "known_error": "On oxides and halides in our tests, it missed measured formation enthalpies by 0.07 eV per atom and volumes by 1% on average. Its competing phases and elements may have used any of our builds. Put on one zero, their energies agreed within 0.13 meV per atom in nine of ten, but about one magnetic run in fifty ended in another state."}, "notes": ["A learned potential took the relaxation's first steps, and DFT finished it. No distortion of lower symmetry was looked for, except any that an order of spins or orbitals brings, so the crystal may be unstable against one.", "The values with spin–orbit coupling rest on a further run, with no atom moved and the spins started along c. All the others leave it out. In our tests on six compounds, our DFT code and VASP differed by 0.01 eV per atom on average in the coupling's effect on the formation energy.", "The hull is built from a list of measured and predicted phases of these elements, in the same method. Most of those were relaxed by a learned potential and then loosely by DFT, which in a few left the potential's cell as it was.", "A label such as Gd1 counts that element's sites, in the structure's order.", "Our list of phases has no other structure of this formula, so none was compared.", "The gap in r²SCAN is typically 20 to 30% too narrow, by our tests.", "r²SCAN can choose the wrong magnetic order, or give one to a crystal that really has none."], "caution": "Some of these results are doubtful; see the notes after them.", "structure": {"cell": {"a": 7.354, "c": 29.334}, "sites": [["Cs", "6c", 0, 0, 0.1422], ["Gd", "3a", 0, 0, 0], ["Gd", "3b", 0, 0, 0.5], ["Te", "18f", 0.0013, 0.501, 0.9403], ["O", "6c", 0, 0, 0.2626], ["O", "6c", 0, 0, 0.3845], ["O", "18f", 0.0051, 0.2513, 0.9507], ["O", "18f", 0.0363, 0.5123, 0.1223]], "relaxed_in": "r²SCAN", "before_relaxation": {"source": "a guess, made by putting other elements into another crystal's structure, and relaxing or resizing it with learned potentials", "space_group": "R-3", "cell": {"a": 7.394, "c": 29.448}, "sites": [["Cs", "6c", 0, 0, 0.1422], ["Gd", "3a", 0, 0, 0], ["Gd", "3b", 0, 0, 0.5], ["Te", "18f", 0.001, 0.4963, 0.9394], ["O", "6c", 0, 0, 0.2623], ["O", "6c", 0, 0, 0.3859], ["O", "18f", 0.0052, 0.2509, 0.9519], ["O", "18f", 0.0353, 0.5318, 0.123]]}}, "values": {"formation_energy_eV_per_atom": -1.795, "energy_above_hull_meV_per_atom": 0, "cohesive_energy_eV_per_atom": 4.43, "band_gap_eV": 3.81, "gap_is_direct": false, "least_direct_gap_eV": 3.87, "density_g_per_cm3": 5.81, "volume_Å3_per_atom": 17.62, "magnetic_order": "ferromagnetic", "kind_of_order_is_decided_in_this_method": false, "net_moment_μB_per_formula_unit": 7.0, "formation_energy_with_spin_orbit_eV_per_atom": -1.782, "band_gap_with_spin_orbit_eV": 3.78, "dimensions_of_bonding": 3, "is_polar": false, "nearest_neighbours_Å": {"Te–O": 1.85, "Gd–O": 2.3, "Cs–O": 3.1}, "neighbours": {"Cs": "13 O at 3.10 to 3.77 Å", "Gd1": "6 O at 2.33 Å [GdO₆ octahedron, angles 86 to 94°]", "Gd2": "6 O at 2.30 Å [GdO₆ octahedron]", "Te": "4 O (2 at 1.85 to 1.87 and 2 at 2.14 to 2.15 Å, the nearest two 101° apart)", "O1 and O2": "3 Te at 2.14 to 2.15 Å", "O3": "1 Te at 1.87 Å, 1 Gd at 2.33 Å and 1 Cs at 3.28 Å", "O4": "1 Te at 1.85 Å, 1 Gd at 2.30 Å and 3 Cs (1 at 3.10, 1 at 3.69 and 1 at 3.77 Å)"}, "lowest_mixture_of_other_formulas": [{"formula": "Gd2Te4O11", "space_group": "C2/c", "share_of_atoms": 0.654, "formation_energy_eV_per_atom": -1.962, "structure_is_from": "the Materials Project"}, {"formula": "Cs2Te2O5", "space_group": "Pbca", "share_of_atoms": 0.346, "formation_energy_eV_per_atom": -1.461, "structure_is_from": "the Materials Project"}], "energy_above_that_mixture_meV_per_atom": -6}, "notes_on_the_results": {"notes": ["The lowest orders that were compared lie within 1 meV per magnetic atom of each other, so in this method the crystal would order only below about 10 K, if at all, unless other pairs of spins couple more strongly.", "Through its 6 O, each Gd shares corners with 6 Te. Through its 4 O, Te shares corners with 2 Gd and 4 Te (Te–O–Te 118 to 119°). That count leaves out Cs.", "The formation energy is relative to bcc Cs, ferromagnetic hcp Gd, trigonal Te and O₂ molecules.", "The magnetic order is undecided, since the lowest states are too close to rank with confidence.", "The band gap is indirect, from the zone-boundary point k = (0, 0.5, 1) to a point near k = (0.36, 0.28, 0.51). Both edges of the gap belong to the majority spin. The least direct gap within one spin lies at a point near k = (0.49, −0.18, 0.13). Here k is in the reciprocal axes of the conventional cell."]}, "run_times": {"relaxation_and_ground_state": ["The learned potential PET-OMat, first guess at the structure, which DFT may not use (26 atoms): 8 s on 4 vCPUs (Intel Xeon).", "Our DFT code, r²SCAN single point, 3 runs (26 atoms, 25 k-points, spin-polarised): from 38 s (light settings) to 60 s on 4 vCPUs (Intel Xeon), summing to 2.3 min.", "Our DFT code, r²SCAN single point, 10 runs (spin-polarised): from 8 s (26 atoms, 32 k-points, light settings) to 98 s (52 atoms, 54 k-points) on 16 vCPUs, summing to 5.6 min.", "Our DFT code, r²SCAN relaxation (26 atoms, 25 k-points, spin-polarised, 8 steps): 29 s on 16 vCPUs (Intel Xeon).", "Our DFT code, r²SCAN single point with band energies, 4 runs (26 atoms, spin-polarised): from 11 s (16 k-points, bands at 13 k-points) to 46 s (108 k-points, bands at 51 k-points) on 16 vCPUs, summing to 1.9 min.", "Our DFT code, r²SCAN+SOC single point with band energies (26 atoms, 16 k-points, bands at 13 k-points): 31 s on 16 vCPUs (Intel Xeon).", "Together these used 2.4 vCPU-hours."]}}